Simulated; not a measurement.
{"formula": "Fe5Co3", "space_group": "Cmmm", "property": "magnetic ground state among collinear orders", "method": {"name": "r²SCAN", "program": "dft", "known_error": "On metals of V to Ni other than oxides and halides in our tests, it told rightly whether a magnet has a net moment or is an antiferromagnet in 82 of 96, made strong magnets' net moments 14% too large on average, and gave moments to 13 of 22 that have no magnetic order. Its competing phases and elements may have used any of our builds. Put on one zero, their energies agreed within 0.13 meV per atom in nine of ten, but about one magnetic run in fifty ended in another state."}, "notes": ["The moments are spins alone, and a site's is that within a sphere whose radius is about 0.4 of its atom's shortest bond.", "A label such as Fe1 counts that element's sites, in the structure's order.", "Moments that are too large can reverse the polarisation's sign, as they do in iron.", "In our tests r²SCAN made most magnetic metals' net moments too large, a few by over half. A weak moment can be several times too large, and even a large one may not be real."], "caution": "Some of these results are doubtful; see the notes after them.", "values": {"magnetic_order": "ferromagnetic", "kind_of_order_is_decided_in_this_method": true, "net_moment_μB_per_formula_unit": 19.11, "magnetisation_T": 2.44, "site_moments_μB": {"Fe1": 2.62, "Fe2": 2.96, "Fe3": 2.96, "Co1": 1.91, "Co2": 1.91}, "spin_polarisation_at_fermi_level_percent": -2, "list_of_orders": [{"order": "parallel spins", "energy_meV_per_magnetic_atom": 0}, {"order": "spins opposed in none of the Co1–Fe3 pairs at 2.45 Å, none of the Co2–Fe3 pairs at 2.46 Å and all of the Fe1–Fe2 pairs at 2.46 Å", "energy_meV_per_magnetic_atom": 216}, {"order": "spins opposed in half of the Co1–Fe3 pairs at 2.45 Å, none of the Co2–Fe3 pairs at 2.46 Å and none of the Fe1–Fe2 pairs at 2.46 Å", "energy_meV_per_magnetic_atom": 263}, {"order": "spins opposed in all of the Co1–Fe3 pairs at 2.45 Å, all of the Co2–Fe3 pairs at 2.46 Å and none of the Fe1–Fe2 pairs at 2.46 Å", "energy_meV_per_magnetic_atom": 449}]}, "structure": {"cell": {"a": 5.671, "b": 8.023, "c": 4.01}, "sites": [["Fe", "2a", 0, 0, 0], ["Fe", "4e", 0.25, 0.25, 0], ["Fe", "4h", 0.2509, 0, 0.5], ["Co", "2b", 0.5, 0, 0], ["Co", "4j", 0, 0.2501, 0.5]], "relaxed_in": "r²SCAN", "starting_structure": "a calculated one from the Alexandria database"}, "ground_state": {"method": "r²SCAN", "program": "dft", "energy_above_hull_meV_per_atom": 0}, "notes_on_the_results": {"notes": ["By their coarse meshes of k-points, the list's energies can be several meV off.", "The polarisation is averaged over about 0.1 eV, and is negative since it favours the minority spin.", "This is the lowest state found from 41 collinear starts. The list's distances and energies, per Fe or Co atom, are from rougher runs with fewer k-points, on the structure relaxed from parallel spins. With the two compared states relaxed and with the full k-points, the best other state lies 214 meV per Fe or Co atom higher. The list leaves out further states, from +348 up."]}}